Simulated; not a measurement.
{"property": "migration barrier, by several methods", "host": "CdTe", "host_structure": "zinc-blende", "defect": "interstitial Cr", "charge": 1, "unpaired_electrons": 5, "definition": "The highest point of the lowest path that was found on which the guest can travel without end in at least one direction, counted from the defect's lowest form (a form is a relaxed local minimum), at a fixed charge and spin. As for diffusion in equilibrium, the path needn't pass through that form, though a guest that starts there has to get out of it first. The guest may take a host atom's site while that atom stays beside it (within 3.3 Å for the lowest form, unless the path has a lower one, and about 4.7 Å on the way, or 0.3 Å more in the larger cell). It leaves out the energy to form the defect, and any trapping at others. That path is r²SCAN's, for travel in all three dimensions. A rough first look in r²SCAN tried the charges +3, +2, +1 and 0. This one was taken as the lowest of those over part of the gap. It needn't be the stable one at a given Fermi level.", "in_every_method": "The structures are r²SCAN's, in fixed supercells on the host's r²SCAN lattice, and the other methods' values are at those. A method shares the doubts of those that it builds on. There is no zero-point, thermal or spin–orbit term, and the two functionals have no added dispersion term. The number of unpaired electrons is held. A charged cell has a uniform background, and no correction, which would nearly cancel in a barrier.", "check_against_measurements": "Only the two functionals were set against measurements of anything like this defect. The search can miss a lower form or path, which no later method would mend, and a measured barrier can include trapping or be along a harder direction.", "methods": [{"method": "r²SCAN", "program": "dft", "how": "Plane-wave PAW DFT, on the host's r²SCAN lattice, with the supercell fixed and all atoms free. Forms were relaxed from many starts and joined by climbing-image elastic bands, in r²SCAN at 420 eV, in 64 sites with 2×2×2 k-points. The search then went on from its low forms and hops in 128 sites with one mean-value k-point. In all it took 45 relaxations and 9 bands in r²SCAN. r²SCAN's barrier is from single points on the deciding structures, at 520 eV with 2×2×2 k-points. Those runs were made earlier, and aren't among the times below.", "known_error": "It missed 10 loosely measured barriers of interstitials, most in nitrides, by 0.43 eV on average (at worst 1.15 too low).", "doubts": ["Some of these results are doubtful; see the notes after them."], "barrier_eV": 0.25, "notes_on_the_results": {"doubts": ["The lowest form's or the saddle's largest moves, in the smaller cell and then in HSE06, add up to over 0.8 Å, so HSE06's value is less sure. That was in the earlier runs, in which HSE06 also relaxed the structures."]}}, {"method": "HSE06", "program": "dft", "how": "r²SCAN's value, plus the change from r²SCAN to HSE06 in self-consistent single points, in 64 sites at 520 eV with 2×2×2 k-points.", "known_error": "With its own structures it did about as well as r²SCAN on those.", "barrier_eV": 0.23}, {"method": "RPA+ on r²SCAN's orbitals", "program": "dft", "how": "r²SCAN's value, plus the change from r²SCAN to exact exchange with random-phase correlation and a local short-range correction, evaluated once on r²SCAN's orbitals. That is for the whole cell of 64 sites at 500 eV, without the cores' correlation, at the one k-point (½, ½, 0).", "known_error": "It wasn't checked on this sort of defect, and was no nearer than r²SCAN to other guests' measured barriers. Another k-point moved its change by up to 0.24 eV in a test with a small gap, and by 0.03 or less in four others.", "barrier_eV": 0.24, "each_run_with_its_scf": ["71.6 minutes on 60 vCPUs, with 57 GiB", "102.6 minutes on 60 vCPUs, with 57 GiB"]}, {"method": "RPA+ on HSE06's orbitals", "program": "dft", "how": "HSE06's value, plus the change from HSE06 to exact exchange with random-phase correlation and a local short-range correction, evaluated once on HSE06's orbitals. That is for the whole cell of 64 sites at 500 eV, without the cores' correlation, at the one k-point (½, ½, 0).", "known_error": "It wasn't checked on this sort of defect, and was no nearer than r²SCAN to other guests' measured barriers. Other k-points moved its change by up to 0.05 eV in five hops in Si and Ge.", "barrier_eV": 0.24, "each_run_with_its_scf": ["141.3 minutes on 60 vCPUs, with 71 GiB", "72.8 minutes on 60 vCPUs, with 70 GiB"]}, {"method": "CCSD(T) embedded in RPA+", "program": "dft", "how": "The value in RPA+ on HSE06's orbitals, plus the change when coupled cluster with singles, doubles and perturbative triples replaces it for a region around the defect, in the same cell and at the same k-point. It keeps about 8 to 11 virtual natural orbitals for each occupied one, with an MP2 correction for more. The rest of the crystal stays in RPA+.", "known_error": "It wasn't checked on this sort of defect, and was no nearer than r²SCAN to other guests' measured barriers. A larger region or more virtual orbitals moved it by up to 0.03 eV in five simple closed-shell hops.", "why_null": "It wasn't run, since a region of whole shells, with all the nearest neighbours of the atoms that change, would have over about 33 occupied orbitals, the limit that was set for these machines' memory.", "barrier_eV": null}], "structures": {"about": "r²SCAN's places in the smaller cell, in Å, of the atoms near the change, at the minimum and then at the saddle, where like atoms are paired by nearness. The saddle needn't lie beside the minimum, so the arrows needn't show a single hop, and an atom's periodic image may be nearer to the guest than the place that is shown.", "unit_cell_ang": [[6.557, 0.0, 0.0], [0.0, 6.557, 0.0], [0.0, 0.0, 6.557]], "supercell_ang": [[0.0, 0.0, 13.115], [13.115, 0.0, 0.0], [0.0, 13.115, 0.0]], "atoms": ["Cr 0.00 0.00 0.00 → 1.53 -1.65 1.61", "Te -1.66 -1.65 1.66 → -1.58 -1.63 1.63", "Te 1.66 -1.65 -1.66 → 1.64 -1.63 -1.58", "Te 1.65 1.67 1.65 → 1.64 1.60 1.64", "Te -1.65 1.67 -1.65 → -1.64 1.66 -1.64", "Cd 0.00 -3.32 0.00 → -0.12 -3.40 -0.13", "Cd 0.00 0.01 3.33 → -0.11 0.13 3.39", "Cd 3.33 0.01 -0.01 → 3.38 0.10 -0.08", "Cd 3.29 -3.27 3.28 → 3.38 -3.34 3.36", "Te 1.65 -4.90 1.65 → 1.64 -4.85 1.63", "Te 1.65 -1.63 4.92 → 1.64 -1.62 4.86"]}, "run_times": ["r²SCAN single point, in the DFT code, 2 runs (65 atoms): 113 to 117 s each on 16 vCPUs (AMD EPYC).", "HSE06 single point, in the DFT code, 2 runs (65 atoms): 849 to 1,018 s each on 16 vCPUs (AMD EPYC).", "RPA+ single point on r²SCAN's orbitals, in the DFT code, 2 runs (65 atoms): 4,296 to 6,156 s each on 60 vCPUs (AMD EPYC, Intel Xeon).", "RPA+ single point on HSE06's orbitals, in the DFT code, 2 runs (65 atoms): 4,368 to 8,478 s each on 60 vCPUs (AMD EPYC, Intel Xeon)."]}